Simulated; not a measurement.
{"formula": "NaBa4Bi3O12", "space_group": "Im-3m", "property": "quasiparticle band gap", "method": {"name": "G₀W₀ from r²SCAN, without phonons or spin–orbit coupling, but for the values that name the coupling", "program": "dft", "known_error": "In our tests on nine simple compounds of Tl, Pb or Bi, G₀W₀ from r²SCAN was 0.3 eV too wide on average with spin–orbit coupling."}, "notes": ["Whether the gap is direct is left open, since the calculated cell is nearly 4 copies of a smaller one, whose bands it folds together.", "For the gap with spin–orbit coupling, each band edge is moved as the coupling moves it in r²SCAN.", "Excitons absorb light below this gap: by some tens of meV in a covalent semiconductor, by up to several tenths of an eV in an oxide, and by 1 to 4 eV where molecular ions or separate groups, such as NO₂⁻ or VO₄³⁻, hold them.", "The DFT code gives the quasiparticle levels, and our own scripts extrapolate them in plane waves and k-points and interpolate them onto a denser mesh of k-points."], "caution": "Some of these results are doubtful; see the notes after them.", "values": {"band_gap_eV": 2.35, "gap_type": null, "least_direct_gap_eV": null, "numerical_error_eV": 0.06, "quasiparticle_weight_at_valence_top": 0.72, "quasiparticle_weight_at_conduction_bottom": 0.78, "gap_between_the_same_states_in_r²SCAN_eV": 1.12, "gap_between_the_same_states_with_bare_exchange_eV": 9.2, "band_gap_with_spin_orbit_eV": 2.38}, "structure": {"cell": {"a": 8.559}, "sites": [["Na", "2a", 0, 0, 0], ["Ba", "8c", 0.25, 0.25, 0.25], ["Bi", "6b", 0, 0.5, 0.5], ["O", "12d", 0.25, 0, 0.5], ["O", "12e", 0.2663, 0, 0]], "relaxed_in": "r²SCAN", "starting_structure": "a calculated one from the Materials Project"}, "ground_state": {"method": "r²SCAN", "program": "dft", "energy_above_hull_meV_per_atom": 0, "band_gap_eV": 1.12, "band_gap_with_spin_orbit_eV": 1.15, "magnetic_order": "none"}, "notes_on_the_results": {"notes": ["On 64 k-points, with the screening and the empty bands cut off at 100 eV, G₀W₀'s gap is an unconverged 2.16 eV. Extrapolating the mesh, from 27 and 64 points, changes that by 0.00 eV. Extrapolating the basis, by runs with harder PAW files and cutoffs of up to 260 eV on a coarser mesh, and by a remainder that is fitted to higher cutoffs in small cells, changes it by +0.20 eV. The numerical error is about ±0.06 eV, mostly from the basis.", "G₀W₀ more than doubles r²SCAN's gap, so it depends more than usual on that start. In our tests on 14 such crystals, a start from HSE06 gave 0.1 to 1.3 eV more, with a median of 0.45."]}, "run_times": {"this_property": ["G₀W₀@r²SCAN quasiparticle energies with their ground state, 4 runs (20 atoms): from 14 s (2 k-points, 795 bands, 100 eV screening cutoff) to 63 s (2 k-points, 1,604 bands, 165 eV screening cutoff) on 4 vCPUs (AMD EPYC), summing to 2.5 min.", "G₀W₀@r²SCAN quasiparticle energies with their ground state, 2 runs (20 atoms): 28 s (4×4×4 k-mesh, 795 bands, 100 eV screening cutoff) and 44 s (2 k-points, 3,080 bands, 260 eV screening cutoff) on 16 vCPUs (AMD EPYC).", "r²SCAN single point with band energies (20 atoms, 3×3×3 k-mesh, bands at 7 k-points): 7 s on 4 vCPUs (AMD EPYC).", "r²SCAN+SOC single point with band energies (20 atoms, 3×3×3 k-mesh, with a search for the band edges over many further k-points): 10 s on 16 vCPUs (AMD EPYC).", "Together these used 32 vCPU-minutes."]}}